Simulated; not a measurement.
{"formula": "AlNb4Te4Se4", "space_group": "F-43m", "property": "surface energy and band edges", "of": {"face": "(1 0 0)", "terminations": ["Te2Se, with Se at 0.10 Å beneath it as cut", "Te2Se2, with Nb at 0.33 Å beneath it as cut"]}, "method": {"name": "r²SCAN+rVV10 on a slab, with HSE06 for the band edges that are marked so", "program": "dft", "known_error": "Magnets with a gap are untested, and on ten faces of other crystals ionisation energies were on average 0.8 eV too low in r²SCAN and 0.4 eV off in HSE06, and up to 1.7 and 1.1 too low."}, "notes": ["The slab was started in the crystal's magnetic order, and no other was tried at the face.", "The cut breaks 6.6 Nb–Te (2.96 to 3.02 Å) bonds per nm², for the two new faces together.", "The slab's two sides differ, so its energy and stress are their means, and any pair of numbers is in the order of the terminations.", "The slab's atoms weren't shaken in DFT, so any distortion that orders the orbitals at the face may have been missed. In our tests with a U on six faces whose ions have a choice of orbitals, shaking lowered two surface energies, by 12 and 23%.", "The slab is bare and stoichiometric. A learned potential (PET-OMat) chose its cut and starting positions, from which r²SCAN+rVV10 relaxed it, with its middle held. A reconstruction may have been missed.", "The values leave out spin–orbit coupling.", "The remaining notes are on the crystal's structure and ground state.", "r²SCAN+rVV10 can choose the wrong magnetic order, or give one to a crystal that really has none."], "caution": "Some of these results are doubtful; see the notes after them.", "structure": {"cell": {"a": 10.976}, "sites": [["Al", "4a", 0, 0, 0], ["Nb", "16e", 0.4024, 0.4024, 0.4024], ["Te", "16e", 0.1353, 0.1353, 0.1353], ["Se", "16e", 0.63, 0.63, 0.63]], "relaxed_in": "r²SCAN+rVV10", "starting_structure": "a calculated one, made by putting other elements into a structure from the Materials Project or the Crystallography Open Database and relaxing it with the learned potential PET-OMat", "slab": {"atoms": 39, "thickness_A": 16.5, "surface_cell": {"a": 7.71, "b": 7.81, "gamma": 90.0}}}, "values": {"mean_surface_energy_J_per_m2": 0.47, "ionisation_energy_eV": [5.34, 5.14], "electron_affinity_eV": [4.96, 4.75], "ionisation_energy_hse06_eV": [5.63, 5.41], "electron_affinity_hse06_eV": [4.73, 4.51], "mean_tensile_surface_stress_averaged_over_directions_N_per_m": 1.1, "outer_atoms_move_out_from_slab_middle_A": [{"Te": 0.15, "Se": -0.02}, {"Se": -0.01, "Te": 0.16}]}, "ground_state": {"method": "r²SCAN+rVV10", "program": "dft", "energy_above_hull_meV_per_atom": 0, "magnetic_order": "ferromagnetic", "kind_of_order_is_decided_in_this_method": false}, "notes_on_the_results": {"notes": ["The slab has a gap of at most 0.2 eV. That may be because its faces have states of their own or charge passes between them, but also because its d or f electrons have filled other orbitals than in the crystal, so all its values are doubtful.", "The remaining notes are on the crystal's structure and ground state.", "The magnetic order is undecided, since the orders that were compared may have ended in different structures or states.", "In its magnetic order, a distortion strains the crystal by up to 1.3% and shifts atoms by up to 0.10 Å, which is averaged out in the structure that is given.", "In r²SCAN+rVV10, a gap as narrow as this crystal's is often half the real one, or less."]}, "run_times": {"this_property": ["The learned potential PET-OMat, first guess at the structure, which DFT may not use (13 atoms): 10 s on 4 vCPUs (AMD EPYC).", "The learned potential PET-OMat, screening and relaxations of candidate slabs, 3 runs (at most 96 atoms): from 93 s (1 face) to 3.0 min (8 faces) on 16 vCPUs (AMD EPYC), summing to 6.2 min.", "r²SCAN+rVV10 single point, 17 runs (spin-polarised): from 39 s (26 atoms, 9 k-points, cell with vacuum) to 18 min (78 atoms, 12 k-points, cell with vacuum) on 16 vCPUs, summing to 71 min.", "r²SCAN+rVV10 single point, 2 runs (78 atoms, 35 k-points, spin-polarised, cell with vacuum): 14 to 16 min each on 32 vCPUs (Intel Xeon).", "r²SCAN+rVV10 relaxation in a fixed cell, 7 runs (spin-polarised, cell with vacuum): from 57 s (26 atoms, 9 k-points, 7 steps) to 7.4 min (39 atoms, 25 k-points, 7 steps) on 16 vCPUs, summing to 33 min.", "r²SCAN+rVV10 relaxation in a fixed cell (78 atoms, 15 k-points, spin-polarised, cell with vacuum, 9 steps): 40 min on 32 vCPUs (Intel Xeon).", "r²SCAN+rVV10 single point with band energies (39 atoms, 16 k-points, bands at 16 k-points, spin-polarised, cell with vacuum): 3.3 min on 16 vCPUs (Intel Xeon).", "r²SCAN+rVV10 single point with band energies, 2 runs (13 atoms, bands at 1 k-point, spin-polarised): 24 s (3×3×3 k-mesh) and 35 s (4×4×4 k-mesh) on 4 vCPUs (Intel Xeon).", "HSE06 single point with band energies (13 atoms, 3×3×3 k-mesh, bands at 5 k-points, spin-polarised): 3.4 min on 16 vCPUs (Intel Xeon).", "PBEsol+U single point (13 atoms, 2×2×2 k-mesh, spin-polarised): 8 s on 4 vCPUs (AMD EPYC).", "HSE06 single point, 3 runs (spin-polarised): from 59 s (13 atoms, 3×3×3 k-mesh) to 12 min (26 atoms, 9 k-points, cell with vacuum) on 16 vCPUs, summing to 17 min.", "HSE06 single point (52 atoms, 6 k-points, spin-polarised, cell with vacuum): 15 min on 32 vCPUs (Intel Xeon).", "Together these used 81 vCPU-hours.", "These runs were for 3 cuts of its faces together."]}}